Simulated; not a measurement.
{"formula": "NaLiZnS2", "space_group": "P3m1", "property": "Bader charges", "method": {"name": "r²SCAN, with Bader's analysis of the density", "program": "our DFT code", "known_error": "In our tests on over 100 crystals, our DFT code's and VASP's mean charges of an element differed by 0.01 e in the median, and by about 0.3 e at most, in perchlorates, where our DFT code's match a calculation with all the electrons."}, "notes": ["Sites are numbered by element in the order of the structure's list, and are given only where an element's atoms differ by 0.05 e or more.", "A Bader charge is not an oxidation state: in a salt it's usually smaller, and in an alloy it also counts how the atoms share the space.", "Our own script averages the atoms' charges, and gives any maximum of the density on a bond between two like atoms of a non-metal or metalloid to those atoms.", "The remaining notes are on the crystal's structure and ground state.", "The gap in r²SCAN is typically 20 to 30% too narrow, by our tests."], "values": {"mean_charges_e": {"Na": 0.86, "Li": 0.87, "Zn": 0.9, "S": -1.32}, "charges_of_unlike_sites_e": {"S1": -1.18, "S2": -1.45}, "mean_basin_volumes_Å3": {"Na": 9.2, "Li": 3.3, "Zn": 13.8, "S": 32.4}}, "structure": {"cell": {"a": 3.944, "c": 6.753}, "sites": [["Na", "1a", 0, 0, 0], ["Li", "1b", "1/3", "2/3", 0.3314], ["Zn", "1c", "2/3", "1/3", 0.5883], ["S", "1b", "1/3", "2/3", 0.7103], ["S", "1c", "2/3", "1/3", 0.2469]], "relaxed_in": "r²SCAN", "starting_structure": "a calculated one from the Materials Project"}, "ground_state": {"method": "r²SCAN", "program": "our DFT code", "energy_above_hull_meV_per_atom": 0, "magnetic_order": "none"}, "run_times": {"this_property": ["Our DFT code, r²SCAN single point with Bader charges (5 atoms, 450 k-points): 6 s on 4 vCPUs (AMD EPYC)."]}}